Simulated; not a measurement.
{"formula": "Ta2VRu", "space_group": "P4/mmm", "property": "electric field gradients and quadrupole couplings", "method": {"name": "r²SCAN", "program": "dft", "known_error": "In our tests on 74 crystals, 83 quadrupole couplings of various elements lay typically 10% from the measured ones, and within 25% four times in five, though small ones can be far off."}, "notes": ["The gradients are for atoms at rest. Vzz is the tensor's principal value of largest size. A coupling is the size of eQVzz/h, for the isotope's tabulated quadrupole moment Q (Stone, IAEA, INDC(NDS)-0833, 2021).", "Spin–orbit coupling is left out, which can move the gradients at and beside Ta. In our tests it moved some heavy elements' by next to nothing, and Bi's in Bi₂Se₃ by over half."], "caution": "Some of these results are doubtful; see the notes after them.", "values": {"sites": {"Ta": {"Vzz_1e21_V_per_m2": 4.86, "asymmetry": 0.46, "isotope": "181Ta", "quadrupole_coupling_size_MHz": 373, "highest_NQR_line_MHz": 78.2}, "V": {"Vzz_1e21_V_per_m2": -2.6, "asymmetry": 0.0, "Vzz_axis": "along c", "isotope": "51V", "quadrupole_coupling_size_MHz": 3.27, "highest_NQR_line_MHz": 0.701}, "Ru": {"Vzz_1e21_V_per_m2": 7.93, "asymmetry": 0.0, "isotope": "101Ru", "quadrupole_coupling_size_MHz": 88.2, "highest_NQR_line_MHz": 26.5}}}, "structure": {"cell": {"a": 4.457, "c": 3.132}, "sites": [["Ta", "2e", 0, 0.5, 0.5], ["V", "1a", 0, 0, 0], ["Ru", "1c", 0.5, 0.5, 0]], "relaxed_in": "r²SCAN", "starting_structure": "a calculated one from the Open Quantum Materials Database"}, "ground_state": {"method": "r²SCAN", "program": "dft", "energy_above_hull_meV_per_atom": 14, "magnetic_order": "none"}, "notes_on_the_results": {"notes": ["By Löwdin's projections, V's d orbitals hold 4.04 electrons, and dxy + dx²−y² − (dxz + dyz)/2 − dz² is +0.03, with z along the axis of Vzz. These counts move charge from anions to cations, so they compare only between sites with like neighbours, and to about 0.03 electron. A positive imbalance makes Vzz more positive, but uneven p orbitals, which aren't counted, often outweigh it.", "At Ta and Ru, a coarser mesh of k-points may change the gradient by up to a quarter, or by 0.04 × 10²¹ V/m² where it is small.", "The remaining notes are on the crystal's structure and ground state.", "The crystal lies 14 meV per atom above another structure of this formula, one from OQMD in space group P4/mmm too but with its atoms arranged differently."]}, "run_times": {"this_property": ["r²SCAN single point with electric field gradients (4 atoms, 16,200 k-points): 19 s on 16 vCPUs (Intel Xeon).", "r²SCAN single point with electric field gradients (4 atoms, 6,084 k-points): 38 s on 4 vCPUs (Intel Xeon).", "r²SCAN single point (4 atoms, 3,328 k-points): 30 s on 4 vCPUs (Intel Xeon).", "Together these used 9.6 vCPU-minutes."]}}